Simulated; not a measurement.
{"material": "amorphous Si₀.₉Ho₀.₁O₁.₉₅ on GaN", "family": "amorphous insulators on GaN and silicon carbide", "design": {"channel": "GaN", "host": "Si", "guest": "Ho", "share": 0.1, "nitrogen": 0}, "what": "one periodic stack of amorphous Si₀.₉Ho₀.₁O₁.₉₅ and GaN(0001), with two interfaces", "formula": "Ga120Ho4H18N120O87Si36", "method": "Quenched from the melt with the learned potential PET-MAD, and partly relaxed in r²SCAN (our DFT code) with the channel's inner planes held. The barriers use this stack's line-up, HSE06 edges for the channel, and dielectric-dependent PBE0 edges for the vibrating glass. The channel is two mirrored halves, whose backs are capped with hydrogen and face each other across a gap.", "check_against_measurements": {"summary": "Barriers for holes were compared with 18 photoemission values from three groups, mostly of simple oxides on GaN. A change of insulator within one group's values was 0.63 eV off, against 1.03 eV for predicting no change, but among the metal oxides alone it was hardly better than predicting no change. Barriers for electrons failed the same check (1.6 eV off, no better than no change), and oxynitrides, the interface's own dipole and the other properties are unchecked.", "properties": {"barrier for holes": {"bar": "missed, with an error in a change of 0.63 eV, where 0.5 was allowed and predicting no change gives 1.03", "least_change_taken_as_resolved": "0.65 eV"}}, "failed": {"barrier for electrons": "an error in a change of 1.63 eV, against a bar of 0.50 and 1.60 for predicting no change"}}, "known_limit": "Against 12 measured cases on GaN and SiC, ten of this method's conduction edges were within about 0.8 eV, as often high as low. MgO's was about 3 eV too low, and that of an oxide of Al and Ti 1.5 eV too high. So a change in the barrier for electrons between insulators was no better than predicting none. Where our DFT code holds a lanthanide's 4f shell in the core, it uses pslibrary's PAW files with an added f projector. That projector was set by agreement with VASP, so a repeat in VASP isn't wholly independent.", "caveats": ["The learned potential treated Ho as Y. DFT has Ho with its 4f shell in the core, so the edges leave out any 4f levels.", "By our own rule, a cell is partly crystallised if its cations' strongest Bragg peak is over half a perfect crystal's. Glassy ones have 0.15 to 0.4 of it, and some lie between.", "The hybrid's gaps of these glasses can miss those of real films by about 2 eV either way. Silica's is 9.9 eV against a measured 8.9 (Afanas'ev and Stesmans, 2000), and MgO's barriers on GaN are 2.3 eV for holes and 0.1 for electrons, against a measured 1.2 and 2.8 (Supardan and colleagues, 2019)."], "against_photoemission": "This very pair wasn't compared. In the check's SiO₂ on GaN, the barrier for holes is within 0.1 eV of the median of 2 series of measurements (whose values span 1.2 eV). This design may miss by another amount.", "quench_ps": 13.8, "partly_crystallised": false, "strongest_bragg_peak_of_the_cations": 0.201, "barriers_ev": {"electrons": 2.958, "holes": 2.59}, "r2scan_gap_at_one_k_point_ev": 2.353, "largest_force_left_ev_angstrom": 0.087, "structure_from_learned_potential": {"lattice_angstrom": [[9.567, 5.524, 0.0], [-9.567, 5.524, 0.0], [0.0, 0.0, 47.154]], "sites_fractional": [["Ga", 0.001, 0.5049, 0.5939], ["Ga", 0.157, 0.8306, 0.5939], ["Ga", 0.0071, 0.0064, 0.5936], ["Ga", 0.1674, 0.34, 0.5919], ["Ga", 0.3364, 0.6725, 0.5948], ["Ga", 0.3363, 0.1743, 0.5949], ["Ga", 0.4988, 0.5016, 0.5924], ["Ga", 0.6731, 0.8371, 0.5959], ["Ga", 0.4944, 0.0051, 0.5976], ["Ga", 0.6719, 0.339, 0.5969], ["Ga", 0.8315, 0.6665, 0.5924], ["Ga", 0.8394, 0.1732, 0.5958], ["N", 0.1708, 0.671, 0.5813], ["N", 0.3287, 0.0011, 0.5823], ["N", 0.1729, 0.1767, 0.5806], ["N", 0.3338, 0.5063, 0.58], ["N", 0.5052, 0.8425, 0.5839], ["N", 0.5045, 0.3373, 0.5808], ["N", 0.6628, 0.6702, 0.5802], ["N", 0.8368, 0.0045, 0.5823], ["N", 0.6662, 0.1663, 0.5836], ["N", 0.8351, 0.5021, 0.5805], ["N", 0.9944, 0.8349, 0.5792], ["N", 0.0007, 0.3372, 0.5796], ["Ga", 0.1671, 0.6669, 0.5399], ["Ga", 0.3329, 0.0, 0.5405], ["Ga", 0.168, 0.1679, 0.5394], ["Ga", 0.3334, 0.501, 0.5391], ["Ga", 0.5013, 0.8352, 0.5409], ["Ga", 0.5011, 0.3336, 0.5399], ["Ga", 0.6661, 0.6675, 0.5393], ["Ga", 0.8338, 0.0007, 0.5404], ["Ga", 0.6666, 0.1666, 0.5412], ["Ga", 0.8332, 0.4996, 0.5397], ["Ga", 0.9992, 0.8334, 0.5389], ["Ga", 0.9996, 0.3336, 0.5392], ["N", 0.0, 0.5, 0.5264], ["N", 0.1667, 0.8333, 0.5264], ["N", 0.0, 0.0, 0.5264], ["N", 0.1667, 0.3333, 0.5264], ["N", 0.3333, 0.6667, 0.5264], ["N", 0.3333, 0.1667, 0.5264], ["N", 0.5, 0.5, 0.5264], ["N", 0.6667, 0.8333, 0.5264], ["N", 0.5, 0.0, 0.5264], ["N", 0.6667, 0.3333, 0.5264], ["N", 0.8333, 0.6667, 0.5264], ["N", 0.8333, 0.1667, 0.5264], ["Ga", 0.0, 0.5, 0.4849], ["Ga", 0.1667, 0.8333, 0.4849], ["Ga", 0.0, 0.0, 0.4849], ["Ga", 0.1667, 0.3333, 0.4849], ["Ga", 0.3333, 0.6667, 0.4849], ["Ga", 0.3333, 0.1667, 0.4849], ["Ga", 0.5, 0.5, 0.4849], ["Ga", 0.6667, 0.8333, 0.4849], ["Ga", 0.5, 0.0, 0.4849], ["Ga", 0.6667, 0.3333, 0.4849], ["Ga", 0.8333, 0.6667, 0.4849], ["Ga", 0.8333, 0.1667, 0.4849], ["N", 0.1667, 0.6667, 0.4713], ["N", 0.3333, 1.0, 0.4713], ["N", 0.1667, 0.1667, 0.4713], ["N", 0.3333, 0.5, 0.4713], ["N", 0.5, 0.8333, 0.4713], ["N", 0.5, 0.3333, 0.4713], ["N", 0.6667, 0.6667, 0.4713], ["N", 0.8333, 1.0, 0.4713], ["N", 0.6667, 0.1667, 0.4713], ["N", 0.8333, 0.5, 0.4713], ["N", 0.0, 0.8333, 0.4713], ["N", 1.0, 0.3333, 0.4713], ["Ga", 0.1667, 0.6667, 0.4298], ["Ga", 0.3333, 1.0, 0.4298], ["Ga", 0.1667, 0.1667, 0.4298], ["Ga", 0.3333, 0.5, 0.4298], ["Ga", 0.5, 0.8333, 0.4298], ["Ga", 0.5, 0.3333, 0.4298], ["Ga", 0.6667, 0.6667, 0.4298], ["Ga", 0.8333, 1.0, 0.4298], ["Ga", 0.6667, 0.1667, 0.4298], ["Ga", 0.8333, 0.5, 0.4298], ["Ga", 0.0, 0.8333, 0.4298], ["Ga", 1.0, 0.3333, 0.4298], ["N", 0.0, 0.5, 0.4162], ["N", 0.1667, 0.8333, 0.4162], ["N", 0.0, 0.0, 0.4162], ["N", 0.1667, 0.3333, 0.4162], ["N", 0.3333, 0.6667, 0.4162], ["N", 0.3333, 0.1667, 0.4162], ["N", 0.5, 0.5, 0.4162], ["N", 0.6667, 0.8333, 0.4162], ["N", 0.5, 0.0, 0.4162], ["N", 0.6667, 0.3333, 0.4162], ["N", 0.8333, 0.6667, 0.4162], ["N", 0.8333, 0.1667, 0.4162], ["Ga", 0.0, 0.5, 0.3747], ["Ga", 0.1667, 0.8333, 0.3747], ["Ga", 0.0, 0.0, 0.3747], ["Ga", 0.1667, 0.3333, 0.3747], ["Ga", 0.3333, 0.6667, 0.3747], ["Ga", 0.3333, 0.1667, 0.3747], ["Ga", 0.5, 0.5, 0.3747], ["Ga", 0.6667, 0.8333, 0.3747], ["Ga", 0.5, 0.0, 0.3747], ["Ga", 0.6667, 0.3333, 0.3747], ["Ga", 0.8333, 0.6667, 0.3747], ["Ga", 0.8333, 0.1667, 0.3747], ["N", 0.1667, 0.6667, 0.3611], ["N", 0.3333, 1.0, 0.3611], ["N", 0.1667, 0.1667, 0.3611], ["N", 0.3333, 0.5, 0.3611], ["N", 0.5, 0.8333, 0.3611], ["N", 0.5, 0.3333, 0.3611], ["N", 0.6667, 0.6667, 0.3611], ["N", 0.8333, 1.0, 0.3611], ["N", 0.6667, 0.1667, 0.3611], ["N", 0.8333, 0.5, 0.3611], ["N", 0.0, 0.8333, 0.3611], ["N", 1.0, 0.3333, 0.3611], ["H", 0.3333, 1.0, 0.3395], ["H", 0.1667, 0.1667, 0.3395], ["H", 0.3333, 0.5, 0.3395], ["H", 0.5, 0.8333, 0.3395], ["H", 0.6667, 0.6667, 0.3395], ["H", 0.6667, 0.1667, 0.3395], ["H", 0.8333, 0.5, 0.3395], ["H", 0.0, 0.8333, 0.3395], ["H", 1.0, 0.3333, 0.3395], ["Ga", 0.9904, 0.4861, 0.0014], ["Ga", 0.1726, 0.8284, 0.0026], ["Ga", 0.0045, 0.9951, 0.9999], ["Ga", 0.1675, 0.3326, 0.9979], ["Ga", 0.3429, 0.6725, 0.0038], ["Ga", 0.3304, 0.1642, 0.9998], ["Ga", 0.5149, 0.4936, 0.0017], ["Ga", 0.6723, 0.833, 0.9946], ["Ga", 0.5053, 0.0029, 0.9962], ["Ga", 0.6568, 0.3219, 0.9974], ["Ga", 0.8373, 0.6655, 0.0049], ["Ga", 0.83, 0.1602, 0.0003], ["N", 0.1669, 0.6547, 0.0135], ["N", 0.3367, 0.999, 0.0131], ["N", 0.1652, 0.1667, 0.0128], ["N", 0.3427, 0.5, 0.0106], ["N", 0.5118, 0.8352, 0.013], ["N", 0.4955, 0.3238, 0.0155], ["N", 0.6698, 0.6698, 0.0133], ["N", 0.8361, 0.9919, 0.0124], ["N", 0.6668, 0.1633, 0.0142], ["N", 0.828, 0.494, 0.0146], ["N", 0.005, 0.8308, 0.0158], ["N", 0.0007, 0.325, 0.014], ["Ga", 0.1658, 0.6647, 0.0556], ["Ga", 0.3356, 0.0013, 0.0545], ["Ga", 0.1666, 0.1667, 0.0544], ["Ga", 0.3341, 0.4986, 0.0545], ["Ga", 0.5041, 0.8361, 0.0545], ["Ga", 0.5001, 0.3314, 0.0556], ["Ga", 0.6666, 0.6687, 0.055], ["Ga", 0.8332, 0.998, 0.054], ["Ga", 0.6663, 0.1665, 0.0546], ["Ga", 0.8315, 0.4977, 0.0555], ["Ga", 0.0009, 0.8341, 0.0562], ["Ga", 0.9997, 0.331, 0.055], ["N", 0.0, 0.5, 0.0687], ["N", 0.1667, 0.8333, 0.0687], ["N", 0.0, 0.0, 0.0687], ["N", 0.1667, 0.3333, 0.0687], ["N", 0.3333, 0.6667, 0.0687], ["N", 0.3333, 0.1667, 0.0687], ["N", 0.5, 0.5, 0.0687], ["N", 0.6667, 0.8333, 0.0687], ["N", 0.5, 0.0, 0.0687], ["N", 0.6667, 0.3333, 0.0687], ["N", 0.8333, 0.6667, 0.0687], ["N", 0.8333, 0.1667, 0.0687], ["Ga", 0.0, 0.5, 0.1102], ["Ga", 0.1667, 0.8333, 0.1102], ["Ga", 0.0, 0.0, 0.1102], ["Ga", 0.1667, 0.3333, 0.1102], ["Ga", 0.3333, 0.6667, 0.1102], ["Ga", 0.3333, 0.1667, 0.1102], ["Ga", 0.5, 0.5, 0.1102], ["Ga", 0.6667, 0.8333, 0.1102], ["Ga", 0.5, 0.0, 0.1102], ["Ga", 0.6667, 0.3333, 0.1102], ["Ga", 0.8333, 0.6667, 0.1102], ["Ga", 0.8333, 0.1667, 0.1102], ["N", 0.1667, 0.6667, 0.1237], ["N", 0.3333, 1.0, 0.1237], ["N", 0.1667, 0.1667, 0.1237], ["N", 0.3333, 0.5, 0.1237], ["N", 0.5, 0.8333, 0.1237], ["N", 0.5, 0.3333, 0.1237], ["N", 0.6667, 0.6667, 0.1237], ["N", 0.8333, 1.0, 0.1237], ["N", 0.6667, 0.1667, 0.1237], ["N", 0.8333, 0.5, 0.1237], ["N", 0.0, 0.8333, 0.1237], ["N", 1.0, 0.3333, 0.1237], ["Ga", 0.1667, 0.6667, 0.1652], ["Ga", 0.3333, 1.0, 0.1652], ["Ga", 0.1667, 0.1667, 0.1652], ["Ga", 0.3333, 0.5, 0.1652], ["Ga", 0.5, 0.8333, 0.1652], ["Ga", 0.5, 0.3333, 0.1652], ["Ga", 0.6667, 0.6667, 0.1652], ["Ga", 0.8333, 1.0, 0.1652], ["Ga", 0.6667, 0.1667, 0.1652], ["Ga", 0.8333, 0.5, 0.1652], ["Ga", 0.0, 0.8333, 0.1652], ["Ga", 1.0, 0.3333, 0.1652], ["N", 0.0, 0.5, 0.1788], ["N", 0.1667, 0.8333, 0.1788], ["N", 0.0, 0.0, 0.1788], ["N", 0.1667, 0.3333, 0.1788], ["N", 0.3333, 0.6667, 0.1788], ["N", 0.3333, 0.1667, 0.1788], ["N", 0.5, 0.5, 0.1788], ["N", 0.6667, 0.8333, 0.1788], ["N", 0.5, 0.0, 0.1788], ["N", 0.6667, 0.3333, 0.1788], ["N", 0.8333, 0.6667, 0.1788], ["N", 0.8333, 0.1667, 0.1788], ["Ga", 0.0, 0.5, 0.2203], ["Ga", 0.1667, 0.8333, 0.2203], ["Ga", 0.0, 0.0, 0.2203], ["Ga", 0.1667, 0.3333, 0.2203], ["Ga", 0.3333, 0.6667, 0.2203], ["Ga", 0.3333, 0.1667, 0.2203], ["Ga", 0.5, 0.5, 0.2203], ["Ga", 0.6667, 0.8333, 0.2203], ["Ga", 0.5, 0.0, 0.2203], ["Ga", 0.6667, 0.3333, 0.2203], ["Ga", 0.8333, 0.6667, 0.2203], ["Ga", 0.8333, 0.1667, 0.2203], ["N", 0.1667, 0.6667, 0.2339], ["N", 0.3333, 1.0, 0.2339], ["N", 0.1667, 0.1667, 0.2339], ["N", 0.3333, 0.5, 0.2339], ["N", 0.5, 0.8333, 0.2339], ["N", 0.5, 0.3333, 0.2339], ["N", 0.6667, 0.6667, 0.2339], ["N", 0.8333, 1.0, 0.2339], ["N", 0.6667, 0.1667, 0.2339], ["N", 0.8333, 0.5, 0.2339], ["N", 0.0, 0.8333, 0.2339], ["N", 1.0, 0.3333, 0.2339], ["H", 0.3333, 1.0, 0.2555], ["H", 0.1667, 0.1667, 0.2555], ["H", 0.3333, 0.5, 0.2555], ["H", 0.5, 0.8333, 0.2555], ["H", 0.6667, 0.6667, 0.2555], ["H", 0.6667, 0.1667, 0.2555], ["H", 0.8333, 0.5, 0.2555], ["H", 0.0, 0.8333, 0.2555], ["H", 1.0, 0.3333, 0.2555], ["O", 0.796, 0.1779, 0.7729], ["O", 0.8255, 0.9941, 0.7428], ["O", 0.568, 0.4512, 0.7627], ["O", 0.0901, 0.7887, 0.63], ["Si", 0.7728, 0.7494, 0.6508], ["O", 0.8096, 0.4852, 0.9271], ["O", 0.6124, 0.1085, 0.8158], ["O", 0.3574, 0.6482, 0.7475], ["Ho", 0.4584, 0.5622, 0.7742], ["O", 0.3802, 0.1903, 0.6332], ["O", 0.117, 0.2698, 0.9068], ["O", 0.0036, 0.7726, 0.813], ["O", 0.4243, 0.8814, 0.9654], ["O", 0.7803, 0.7303, 0.7296], ["Si", 0.5781, 0.4292, 0.8963], ["Si", 0.6238, 0.4638, 0.8469], ["Si", 0.3404, 0.0243, 0.7628], ["Si", 0.0453, 0.3929, 0.7116], ["Si", 0.0749, 0.9032, 0.6485], ["Si", 0.9564, 0.8425, 0.8951], ["Si", 0.0114, 0.3545, 0.6447], ["O", 0.8215, 0.0704, 0.8173], ["Si", 0.134, 0.2297, 0.8006], ["O", 0.0733, 0.0235, 0.6294], ["Si", 0.3749, 0.0711, 0.6537], ["O", 0.3676, 0.7241, 0.6986], ["O", 0.3396, 0.7832, 0.9128], ["O", 0.9547, 0.7544, 0.8676], ["O", 0.6881, 0.4182, 0.874], ["O", 0.0233, 0.7933, 0.9192], ["O", 0.932, 0.125, 0.8662], ["O", 0.0309, 0.4785, 0.7758], ["O", 0.865, 0.062, 0.9195], ["Si", 0.3352, 0.508, 0.6454], ["O", 0.3944, 0.6233, 0.8126], ["Si", 0.9068, 0.1535, 0.7541], ["O", 0.8577, 0.6871, 0.9625], ["O", 0.0401, 0.454, 0.9219], ["O", 0.3827, 0.8476, 0.8306], ["Si", 0.886, 0.3951, 0.9351], ["O", 0.9375, 0.2482, 0.7267], ["O", 0.2001, 0.4319, 0.7206], ["Ho", 0.5736, 0.4058, 0.661], ["O", 0.1195, 0.3576, 0.8124], ["O", 0.328, 0.1945, 0.9615], ["Si", 0.4334, 0.9202, 0.9321], ["O", 0.4496, 0.9879, 0.6389], ["O", 0.4677, 0.1705, 0.6809], ["O", 0.64, 0.5682, 0.9208], ["O", 0.8502, 0.8739, 0.839], ["O", 0.6017, 0.2562, 0.7286], ["O", 0.4275, 0.1853, 0.7728], ["Si", 0.0307, 0.8207, 0.7799], ["Si", 0.0419, 0.4482, 0.8089], ["O", 0.5106, 0.4726, 0.8696], ["Si", 0.314, 0.674, 0.8328], ["O", 0.9103, 0.8593, 0.7745], ["O", 0.7834, 0.243, 0.9224], ["O", 0.6517, 0.7685, 0.955], ["Ho", 0.5165, 0.8563, 0.7381], ["Si", 0.4447, 0.1845, 0.9431], ["O", 0.3866, 0.0362, 0.9266], ["O", 0.302, 0.5269, 0.9172], ["O", 0.0175, 0.5181, 0.7213], ["O", 0.1315, 0.7855, 0.9656], ["Si", 0.7755, 0.18, 0.807], ["O", 0.8978, 0.2027, 0.633], ["O", 0.3683, 0.6622, 0.6341], ["O", 0.048, 0.0104, 0.8923], ["Si", 0.7867, 0.8383, 0.7535], ["O", 0.154, 0.3631, 0.9603], ["Si", 0.4468, 0.9917, 0.8137], ["O", 0.323, 0.6442, 0.8662], ["Si", 0.153, 0.4009, 0.9278], ["Si", 0.9195, 0.0408, 0.8375], ["O", 0.0506, 0.1856, 0.7705], ["Si", 0.4129, 0.2306, 0.8048], ["Si", 0.9693, 0.5412, 0.7523], ["O", 0.5383, 0.7244, 0.901], ["O", 0.031, 0.7047, 0.7595], ["Si", 0.3458, 0.5771, 0.713], ["O", 0.6332, 0.7797, 0.7674], ["O", 0.4495, 0.4723, 0.6311], ["O", 0.0067, 0.485, 0.6318], ["O", 0.544, 0.3539, 0.8216], ["O", 0.594, 0.9817, 0.9208], ["O", 0.2201, 0.9759, 0.6673], ["O", 0.8893, 0.3951, 0.969], ["Si", 0.3715, 0.6691, 0.8987], ["O", 0.1805, 0.959, 0.7727], ["O", 0.6765, 0.3445, 0.6347], ["Si", 0.657, 0.7383, 0.9219], ["O", 0.749, 0.0705, 0.9667], ["O", 0.417, 0.9474, 0.7792], ["O", 0.6308, 0.8038, 0.7039], ["O", 0.4842, 0.5604, 0.7221], ["O", 0.8773, 0.3397, 0.8188], ["O", 0.6554, 0.491, 0.7085], ["Si", 0.6517, 0.418, 0.7394], ["Si", 0.7355, 0.547, 0.9467], ["O", 0.3018, 0.2868, 0.7997], ["O", 0.8013, 0.8082, 0.9045], ["O", 0.4974, 0.3009, 0.917], ["O", 0.8032, 0.4636, 0.7532], ["O", 0.7006, 0.8365, 0.6365], ["O", 0.0212, 0.3647, 0.6783], ["O", 0.7739, 0.638, 0.6292], ["O", 0.5653, 0.1974, 0.9652], ["O", 0.6238, 0.4636, 0.9707], ["O", 0.5685, 0.0186, 0.7018], ["Ho", 0.5279, 0.8478, 0.6685], ["O", 0.1426, 0.5933, 0.8254], ["Si", 0.5083, 0.119, 0.7104], ["Si", 0.9922, 0.1201, 0.8973], ["Si", 0.6431, 0.6534, 0.7084], ["O", 0.9255, 0.8362, 0.6658], ["O", 0.176, 0.3829, 0.6332], ["O", 0.3698, 0.0827, 0.8215], ["Si", 0.0218, 0.8215, 0.9524], ["Si", 0.8889, 0.7508, 0.8369], ["O", 0.018, 0.958, 0.962], ["Si", 0.7465, 0.0893, 0.9331], ["O", 0.3678, 0.0139, 0.7295], ["O", 0.3506, 0.5049, 0.6785], ["O", 0.6573, 0.6415, 0.6732], ["O", 0.7421, 0.6055, 0.832], ["O", 0.0712, 0.1, 0.8223]]}, "structure_after_r2scan": {"lattice_angstrom": [[9.567, 5.524, 0.0], [-9.567, 5.524, 0.0], [0.0, 0.0, 47.154]], "sites_fractional": [["Ga", 0.9999, 0.5046, 0.594], ["Ga", 0.1554, 0.8297, 0.5943], ["Ga", 0.0056, 0.0053, 0.5939], ["Ga", 0.1654, 0.339, 0.5922], ["Ga", 0.3357, 0.6722, 0.5948], ["Ga", 0.3351, 0.1733, 0.595], ["Ga", 0.4974, 0.5008, 0.5932], ["Ga", 0.6717, 0.8366, 0.5963], ["Ga", 0.4928, 0.0044, 0.5978], ["Ga", 0.6704, 0.3386, 0.5974], ["Ga", 0.8297, 0.6659, 0.5929], ["Ga", 0.8379, 0.1722, 0.5957], ["N", 0.1699, 0.6707, 0.5814], ["N", 0.3276, 0.0003, 0.5825], ["N", 0.1713, 0.1757, 0.5809], ["N", 0.3327, 0.5054, 0.5804], ["N", 0.5043, 0.8421, 0.5841], ["N", 0.503, 0.337, 0.5812], ["N", 0.6609, 0.6694, 0.5805], ["N", 0.8356, 0.0036, 0.5824], ["N", 0.6647, 0.1661, 0.5838], ["N", 0.8335, 0.5018, 0.5807], ["N", 0.9932, 0.8341, 0.5794], ["N", 0.9998, 0.337, 0.5797], ["Ga", 0.167, 0.667, 0.54], ["Ga", 0.3327, 0.9999, 0.5405], ["Ga", 0.1678, 0.1679, 0.5396], ["Ga", 0.3334, 0.5008, 0.5393], ["Ga", 0.5013, 0.8354, 0.541], ["Ga", 0.5011, 0.3339, 0.5401], ["Ga", 0.6659, 0.6674, 0.5396], ["Ga", 0.8336, 0.0005, 0.5405], ["Ga", 0.6662, 0.1667, 0.5413], ["Ga", 0.8329, 0.4996, 0.5399], ["Ga", 0.9989, 0.8332, 0.5391], ["Ga", 0.9996, 0.3336, 0.5392], ["N", 0.0, 0.5, 0.5264], ["N", 0.1667, 0.8333, 0.5264], ["N", 0.0, 0.0, 0.5264], ["N", 0.1667, 0.3333, 0.5264], ["N", 0.3333, 0.6667, 0.5264], ["N", 0.3333, 0.1667, 0.5264], ["N", 0.5, 0.5, 0.5264], ["N", 0.6667, 0.8333, 0.5264], ["N", 0.5, 0.0, 0.5264], ["N", 0.6667, 0.3333, 0.5264], ["N", 0.8333, 0.6667, 0.5264], ["N", 0.8333, 0.1667, 0.5264], ["Ga", 0.0, 0.5, 0.4849], ["Ga", 0.1667, 0.8333, 0.4849], ["Ga", 0.0, 0.0, 0.4849], ["Ga", 0.1667, 0.3333, 0.4849], ["Ga", 0.3333, 0.6667, 0.4849], ["Ga", 0.3333, 0.1667, 0.4849], ["Ga", 0.5, 0.5, 0.4849], ["Ga", 0.6667, 0.8333, 0.4849], ["Ga", 0.5, 0.0, 0.4849], ["Ga", 0.6667, 0.3333, 0.4849], ["Ga", 0.8333, 0.6667, 0.4849], ["Ga", 0.8333, 0.1667, 0.4849], ["N", 0.1667, 0.6667, 0.4713], ["N", 0.3333, 1.0, 0.4713], ["N", 0.1667, 0.1667, 0.4713], ["N", 0.3333, 0.5, 0.4713], ["N", 0.5, 0.8333, 0.4713], ["N", 0.5, 0.3333, 0.4713], ["N", 0.6667, 0.6667, 0.4713], ["N", 0.8333, 1.0, 0.4713], ["N", 0.6667, 0.1667, 0.4713], ["N", 0.8333, 0.5, 0.4713], ["N", 0.0, 0.8333, 0.4713], ["N", 1.0, 0.3333, 0.4713], ["Ga", 0.1667, 0.6667, 0.4298], ["Ga", 0.3333, 1.0, 0.4298], ["Ga", 0.1667, 0.1667, 0.4298], ["Ga", 0.3333, 0.5, 0.4298], ["Ga", 0.5, 0.8333, 0.4298], ["Ga", 0.5, 0.3333, 0.4298], ["Ga", 0.6667, 0.6667, 0.4298], ["Ga", 0.8333, 1.0, 0.4298], ["Ga", 0.6667, 0.1667, 0.4298], ["Ga", 0.8333, 0.5, 0.4298], ["Ga", 0.0, 0.8333, 0.4298], ["Ga", 1.0, 0.3333, 0.4298], ["N", 0.0, 0.5, 0.4162], ["N", 0.1667, 0.8333, 0.4162], ["N", 0.0, 0.0, 0.4162], ["N", 0.1667, 0.3333, 0.4162], ["N", 0.3333, 0.6667, 0.4162], ["N", 0.3333, 0.1667, 0.4162], ["N", 0.5, 0.5, 0.4162], ["N", 0.6667, 0.8333, 0.4162], ["N", 0.5, 0.0, 0.4162], ["N", 0.6667, 0.3333, 0.4162], ["N", 0.8333, 0.6667, 0.4162], ["N", 0.8333, 0.1667, 0.4162], ["Ga", 0.0, 0.5, 0.3747], ["Ga", 0.1667, 0.8333, 0.3747], ["Ga", 0.0, 0.0, 0.3747], ["Ga", 0.1667, 0.3333, 0.3747], ["Ga", 0.3333, 0.6667, 0.3747], ["Ga", 0.3333, 0.1667, 0.3747], ["Ga", 0.5, 0.5, 0.3747], ["Ga", 0.6667, 0.8333, 0.3747], ["Ga", 0.5, 0.0, 0.3747], ["Ga", 0.6667, 0.3333, 0.3747], ["Ga", 0.8333, 0.6667, 0.3747], ["Ga", 0.8333, 0.1667, 0.3747], ["N", 0.1667, 0.6667, 0.3611], ["N", 0.3333, 1.0, 0.3611], ["N", 0.1667, 0.1667, 0.3611], ["N", 0.3333, 0.5, 0.3611], ["N", 0.5, 0.8333, 0.3611], ["N", 0.5, 0.3333, 0.3611], ["N", 0.6667, 0.6667, 0.3611], ["N", 0.8333, 1.0, 0.3611], ["N", 0.6667, 0.1667, 0.3611], ["N", 0.8333, 0.5, 0.3611], ["N", 0.0, 0.8333, 0.3611], ["N", 1.0, 0.3333, 0.3611], ["H", 0.3333, 1.0, 0.3395], ["H", 0.1667, 0.1667, 0.3395], ["H", 0.3333, 0.5, 0.3395], ["H", 0.5, 0.8333, 0.3395], ["H", 0.6667, 0.6667, 0.3395], ["H", 0.6667, 0.1667, 0.3395], ["H", 0.8333, 0.5, 0.3395], ["H", 0.0, 0.8333, 0.3395], ["H", 1.0, 0.3333, 0.3395], ["Ga", 0.9893, 0.486, 0.0015], ["Ga", 0.1717, 0.8291, 0.0025], ["Ga", 0.0034, 0.9956, 1.0], ["Ga", 0.1663, 0.3322, 0.9976], ["Ga", 0.3419, 0.6726, 0.0033], ["Ga", 0.33, 0.1641, 0.0001], ["Ga", 0.5144, 0.4943, 0.0013], ["Ga", 0.6705, 0.8322, 0.9952], ["Ga", 0.5042, 0.0015, 0.9967], ["Ga", 0.6563, 0.3217, 0.9975], ["Ga", 0.8366, 0.6655, 0.0046], ["Ga", 0.8292, 0.1595, 0.0005], ["N", 0.166, 0.6552, 0.0132], ["N", 0.3362, 0.9988, 0.0132], ["N", 0.1648, 0.167, 0.0129], ["N", 0.3416, 0.5001, 0.0103], ["N", 0.5104, 0.8345, 0.0133], ["N", 0.4955, 0.3247, 0.0154], ["N", 0.6694, 0.6694, 0.0134], ["N", 0.8352, 0.9918, 0.0127], ["N", 0.6664, 0.1633, 0.0143], ["N", 0.8272, 0.4942, 0.0146], ["N", 0.0041, 0.8309, 0.0156], ["N", 0.0002, 0.3253, 0.0139], ["Ga", 0.1657, 0.6648, 0.0554], ["Ga", 0.3353, 0.0012, 0.0546], ["Ga", 0.1664, 0.1668, 0.0544], ["Ga", 0.3341, 0.4987, 0.0544], ["Ga", 0.5038, 0.8359, 0.0547], ["Ga", 0.5, 0.3315, 0.0556], ["Ga", 0.6666, 0.6685, 0.055], ["Ga", 0.8331, 0.998, 0.0542], ["Ga", 0.6661, 0.1665, 0.0547], ["Ga", 0.8313, 0.4979, 0.0555], ["Ga", 0.0007, 0.8341, 0.0561], ["Ga", 0.9996, 0.331, 0.055], ["N", 0.0, 0.5, 0.0687], ["N", 0.1667, 0.8333, 0.0687], ["N", 0.0, 0.0, 0.0687], ["N", 0.1667, 0.3333, 0.0687], ["N", 0.3333, 0.6667, 0.0687], ["N", 0.3333, 0.1667, 0.0687], ["N", 0.5, 0.5, 0.0687], ["N", 0.6667, 0.8333, 0.0687], ["N", 0.5, 0.0, 0.0687], ["N", 0.6667, 0.3333, 0.0687], ["N", 0.8333, 0.6667, 0.0687], ["N", 0.8333, 0.1667, 0.0687], ["Ga", 0.0, 0.5, 0.1102], ["Ga", 0.1667, 0.8333, 0.1102], ["Ga", 0.0, 0.0, 0.1102], ["Ga", 0.1667, 0.3333, 0.1102], ["Ga", 0.3333, 0.6667, 0.1102], ["Ga", 0.3333, 0.1667, 0.1102], ["Ga", 0.5, 0.5, 0.1102], ["Ga", 0.6667, 0.8333, 0.1102], ["Ga", 0.5, 0.0, 0.1102], ["Ga", 0.6667, 0.3333, 0.1102], ["Ga", 0.8333, 0.6667, 0.1102], ["Ga", 0.8333, 0.1667, 0.1102], ["N", 0.1667, 0.6667, 0.1237], ["N", 0.3333, 1.0, 0.1237], ["N", 0.1667, 0.1667, 0.1237], ["N", 0.3333, 0.5, 0.1237], ["N", 0.5, 0.8333, 0.1237], ["N", 0.5, 0.3333, 0.1237], ["N", 0.6667, 0.6667, 0.1237], ["N", 0.8333, 1.0, 0.1237], ["N", 0.6667, 0.1667, 0.1237], ["N", 0.8333, 0.5, 0.1237], ["N", 0.0, 0.8333, 0.1237], ["N", 1.0, 0.3333, 0.1237], ["Ga", 0.1667, 0.6667, 0.1652], ["Ga", 0.3333, 1.0, 0.1652], ["Ga", 0.1667, 0.1667, 0.1652], ["Ga", 0.3333, 0.5, 0.1652], ["Ga", 0.5, 0.8333, 0.1652], ["Ga", 0.5, 0.3333, 0.1652], ["Ga", 0.6667, 0.6667, 0.1652], ["Ga", 0.8333, 1.0, 0.1652], ["Ga", 0.6667, 0.1667, 0.1652], ["Ga", 0.8333, 0.5, 0.1652], ["Ga", 0.0, 0.8333, 0.1652], ["Ga", 1.0, 0.3333, 0.1652], ["N", 0.0, 0.5, 0.1788], ["N", 0.1667, 0.8333, 0.1788], ["N", 0.0, 0.0, 0.1788], ["N", 0.1667, 0.3333, 0.1788], ["N", 0.3333, 0.6667, 0.1788], ["N", 0.3333, 0.1667, 0.1788], ["N", 0.5, 0.5, 0.1788], ["N", 0.6667, 0.8333, 0.1788], ["N", 0.5, 0.0, 0.1788], ["N", 0.6667, 0.3333, 0.1788], ["N", 0.8333, 0.6667, 0.1788], ["N", 0.8333, 0.1667, 0.1788], ["Ga", 0.0, 0.5, 0.2203], ["Ga", 0.1667, 0.8333, 0.2203], ["Ga", 0.0, 0.0, 0.2203], ["Ga", 0.1667, 0.3333, 0.2203], ["Ga", 0.3333, 0.6667, 0.2203], ["Ga", 0.3333, 0.1667, 0.2203], ["Ga", 0.5, 0.5, 0.2203], ["Ga", 0.6667, 0.8333, 0.2203], ["Ga", 0.5, 0.0, 0.2203], ["Ga", 0.6667, 0.3333, 0.2203], ["Ga", 0.8333, 0.6667, 0.2203], ["Ga", 0.8333, 0.1667, 0.2203], ["N", 0.1667, 0.6667, 0.2339], ["N", 0.3333, 1.0, 0.2339], ["N", 0.1667, 0.1667, 0.2339], ["N", 0.3333, 0.5, 0.2339], ["N", 0.5, 0.8333, 0.2339], ["N", 0.5, 0.3333, 0.2339], ["N", 0.6667, 0.6667, 0.2339], ["N", 0.8333, 1.0, 0.2339], ["N", 0.6667, 0.1667, 0.2339], ["N", 0.8333, 0.5, 0.2339], ["N", 0.0, 0.8333, 0.2339], ["N", 1.0, 0.3333, 0.2339], ["H", 0.3333, 1.0, 0.2555], ["H", 0.1667, 0.1667, 0.2555], ["H", 0.3333, 0.5, 0.2555], ["H", 0.5, 0.8333, 0.2555], ["H", 0.6667, 0.6667, 0.2555], ["H", 0.6667, 0.1667, 0.2555], ["H", 0.8333, 0.5, 0.2555], ["H", 0.0, 0.8333, 0.2555], ["H", 1.0, 0.3333, 0.2555], ["O", 0.7806, 0.1742, 0.7735], ["O", 0.8049, 0.9889, 0.743], ["O", 0.5456, 0.4414, 0.7628], ["O", 0.088, 0.7888, 0.6303], ["Si", 0.7673, 0.748, 0.6514], ["O", 0.8112, 0.4875, 0.9265], ["O", 0.5949, 0.104, 0.8164], ["O", 0.3433, 0.6452, 0.7478], ["Ho", 0.4432, 0.559, 0.7741], ["O", 0.3731, 0.1875, 0.6336], ["O", 0.1165, 0.2725, 0.9049], ["O", 0.9878, 0.7686, 0.8128], ["O", 0.4246, 0.8819, 0.9654], ["O", 0.7647, 0.7257, 0.7299], ["Si", 0.572, 0.4281, 0.8966], ["Si", 0.609, 0.4582, 0.8471], ["Si", 0.3276, 0.0173, 0.7635], ["Si", 0.0288, 0.3892, 0.712], ["Si", 0.0693, 0.9006, 0.6491], ["Si", 0.9526, 0.8443, 0.8947], ["Si", 0.0057, 0.354, 0.6449], ["O", 0.7988, 0.0606, 0.818], ["Si", 0.1158, 0.2215, 0.8001], ["O", 0.0646, 0.0193, 0.6301], ["Si", 0.3687, 0.0691, 0.6541], ["O", 0.3556, 0.7237, 0.6991], ["O", 0.3408, 0.7829, 0.913], ["O", 0.9415, 0.7501, 0.8676], ["O", 0.6765, 0.4123, 0.8737], ["O", 0.0244, 0.7998, 0.9187], ["O", 0.9184, 0.12, 0.866], ["O", 0.0134, 0.4779, 0.7771], ["O", 0.8696, 0.0688, 0.9201], ["Si", 0.3295, 0.5071, 0.6459], ["O", 0.3784, 0.6172, 0.8125], ["Si", 0.8888, 0.1487, 0.7541], ["O", 0.8597, 0.6882, 0.9621], ["O", 0.0399, 0.4533, 0.9218], ["O", 0.3669, 0.8406, 0.832], ["Si", 0.8863, 0.3966, 0.9349], ["O", 0.9203, 0.2435, 0.7266], ["O", 0.1842, 0.431, 0.7209], ["Ho", 0.5666, 0.4027, 0.6616], ["O", 0.1035, 0.3507, 0.8119], ["O", 0.3247, 0.1883, 0.9617], ["Si", 0.435, 0.9199, 0.9321], ["O", 0.4445, 0.9865, 0.6394], ["O", 0.4605, 0.1686, 0.6815], ["O", 0.6414, 0.5693, 0.9203], ["O", 0.8322, 0.8663, 0.8393], ["O", 0.5903, 0.2509, 0.7296], ["O", 0.4167, 0.1774, 0.7738], ["Si", 0.0157, 0.8183, 0.7797], ["Si", 0.0261, 0.442, 0.8098], ["O", 0.5005, 0.4703, 0.8705], ["Si", 0.2999, 0.6669, 0.8336], ["O", 0.8962, 0.8587, 0.7744], ["O", 0.7807, 0.244, 0.9227], ["O", 0.6461, 0.7639, 0.9553], ["Ho", 0.5017, 0.8512, 0.738], ["Si", 0.444, 0.1835, 0.9433], ["O", 0.3905, 0.0372, 0.9263], ["O", 0.3022, 0.5269, 0.9183], ["O", 0.9967, 0.5109, 0.7221], ["O", 0.1349, 0.795, 0.9651], ["Si", 0.7582, 0.1741, 0.8076], ["O", 0.8938, 0.2026, 0.633], ["O", 0.365, 0.6618, 0.6343], ["O", 0.0442, 0.0116, 0.8907], ["Si", 0.7707, 0.8344, 0.7536], ["O", 0.1486, 0.3536, 0.9596], ["Si", 0.4296, 0.9841, 0.8148], ["O", 0.3145, 0.6368, 0.8668], ["Si", 0.1513, 0.398, 0.9273], ["Si", 0.9004, 0.0331, 0.8374], ["O", 0.0329, 0.1794, 0.77], ["Si", 0.3952, 0.2217, 0.8054], ["Si", 0.9511, 0.5373, 0.7531], ["O", 0.5362, 0.7209, 0.9006], ["O", 0.0147, 0.7023, 0.7591], ["Si", 0.3313, 0.5748, 0.7132], ["O", 0.6167, 0.7737, 0.7674], ["O", 0.445, 0.4707, 0.6322], ["O", 0.0021, 0.4848, 0.6319], ["O", 0.5237, 0.3481, 0.8224], ["O", 0.5959, 0.98, 0.921], ["O", 0.2144, 0.9736, 0.668], ["O", 0.8904, 0.3991, 0.9688], ["Si", 0.3692, 0.6662, 0.8988], ["O", 0.1669, 0.9555, 0.7727], ["O", 0.6697, 0.3428, 0.6353], ["Si", 0.6538, 0.7375, 0.9222], ["O", 0.749, 0.072, 0.9669], ["O", 0.3991, 0.9372, 0.7803], ["O", 0.6166, 0.7987, 0.7037], ["O", 0.4699, 0.5582, 0.7223], ["O", 0.8619, 0.3325, 0.8199], ["O", 0.6382, 0.4838, 0.7091], ["Si", 0.6342, 0.4118, 0.7401], ["Si", 0.737, 0.5484, 0.9463], ["O", 0.282, 0.2737, 0.7995], ["O", 0.8005, 0.8137, 0.9057], ["O", 0.4931, 0.3023, 0.9178], ["O", 0.7851, 0.4623, 0.7549], ["O", 0.6942, 0.8341, 0.6371], ["O", 0.0084, 0.3634, 0.6785], ["O", 0.7703, 0.6378, 0.6297], ["O", 0.5661, 0.2, 0.9652], ["O", 0.6255, 0.467, 0.9704], ["O", 0.5576, 0.0134, 0.702], ["Ho", 0.5147, 0.8433, 0.669], ["O", 0.1276, 0.5841, 0.8272], ["Si", 0.4991, 0.115, 0.7109], ["Si", 0.9892, 0.1217, 0.8963], ["Si", 0.6289, 0.6484, 0.7085], ["O", 0.9201, 0.8328, 0.6666], ["O", 0.1709, 0.3824, 0.6336], ["O", 0.3519, 0.0748, 0.8225], ["Si", 0.0219, 0.8261, 0.9519], ["Si", 0.874, 0.7455, 0.837], ["O", 0.0127, 0.959, 0.962], ["Si", 0.7475, 0.0912, 0.9333], ["O", 0.3603, 0.0081, 0.7304], ["O", 0.3364, 0.5039, 0.679], ["O", 0.6508, 0.6385, 0.6736], ["O", 0.728, 0.5991, 0.8322], ["O", 0.0502, 0.0913, 0.8217]]}, "definitions": "The barrier for holes is the channel's valence edge less the insulator's, and that for electrons is the insulator's conduction edge less the channel's. By our own rule, the glass's valence edge passes over one filled level for every 20 anions, which in oxides usually puts it 0.2 to 0.7 eV under the highest, and with nitrogen can put it further. Its conduction edge passes over up to as many empty levels that are spread over fewer than ten atoms.", "run_times": ["r²SCAN and HSE06 on the channel's crystal in our DFT code (4 atoms): 11 s on 16 vCPUs (Intel Xeon).", "melt, quench and vibrations of the glass with PET-MAD, 6 runs (115 atoms): 1,109 to 2,383 s each on 4 vCPUs (AMD EPYC, Intel Xeon).", "r²SCAN relaxation of the glass in our DFT code, 6 runs (115 atoms): 134 to 605 s each on 16 vCPUs (AMD EPYC, Intel Xeon).", "levels of the glass in our DFT code, once with HSE06 and twice with dielectric-dependent PBE0, 6 runs (115 atoms): 195 to 886 s each on 16 vCPUs (AMD EPYC, Intel Xeon).", "melt and quench of the insulator on the channel with PET-MAD, 10 runs (295 atoms): 1,285 to 1,988 s each on 16 vCPUs (AMD EPYC, Intel Xeon).", "r²SCAN relaxation of the stack in our DFT code, 10 runs (385 atoms): 460 to 963 s each on 16 vCPUs (AMD EPYC, Intel Xeon)."]}